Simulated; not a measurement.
{"formula": "Pb7O4(BO3)Br3", "space_group": "C2/c", "property": "a calculation that gave no result", "of": "the band gap in the modified Becke–Johnson potential, a semilocal stand-in for a hybrid", "method": {"name": "the mBJ potential, starting from the crystal as relaxed in r²SCAN", "program": "VASP 6.6.1", "in_general": "Tran and Blaha's potential (2009) is made for gaps. It is self-consistent on the ground state's structure and magnetic order, without spin–orbit coupling. In our tests against measured gaps, it erred by 0.2 eV without bias for 29 common s–p semiconductors, where r²SCAN was 0.55 too low. mBJ averaged 0.7 too low for wide-gap insulators, 0.4 for empty d shells and 1.3 for copper(I). Open d shells can be far off. VASP gives the potential and its levels, and our own scripts find the band edges."}, "notes": ["Its times may leave out other runs that it had begun."], "structure": {"cell": {"a": 16.476, "b": 8.943, "c": 21.545, "beta": 98.27}, "sites": [["Pb", "8f", 0.0316, 0.1526, 0.9477], ["Pb", "8f", 0.0387, 0.2394, 0.1138], ["Pb", "8f", 0.1109, 0.461, 0.5147], ["Pb", "8f", 0.115, 0.368, 0.6816], ["Pb", "8f", 0.1424, 0.2312, 0.283], ["Pb", "8f", 0.1885, 0.0654, 0.5773], ["Pb", "8f", 0.2315, 0.1677, 0.8543], ["B", "8f", 0.2173, 0.0039, 0.7143], ["O", "8f", 0.0155, 0.3468, 0.0187], ["O", "8f", 0.065, 0.0445, 0.0496], ["O", "8f", 0.1019, 0.2614, 0.5884], ["O", "8f", 0.1424, 0.4222, 0.1234], ["O", "8f", 0.1901, 0.1066, 0.1717], ["O", "8f", 0.2289, 0.031, 0.2776], ["O", "8f", 0.2317, 0.1463, 0.6945], ["Br", "4c", 0.25, 0.25, 0], ["Br", "4e", 0, 0.9641, 0.25], ["Br", "8f", 0.0737, 0.4627, 0.8491], ["Br", "8f", 0.1694, 0.1397, 0.4152]], "relaxed_in": "r²SCAN", "starting_structure": "a measured one from the Crystallography Open Database"}, "notes_on_the_results": {"notes": ["It was stopped before it finished."]}, "run_times": {"this_calculation": ["VASP, mBJ ground state and band-edge search, unfinished (72 atoms, 9 k-points): 20 h on 16 vCPUs (Intel Xeon)."]}}